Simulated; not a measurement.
{"formula": "C26H24N6O8", "space_group": "P-1", "property": "band gap", "method": {"name": "HSE06, without phonons or spin–orbit coupling, but for the values that name the coupling", "program": "dft", "known_error": ""}, "notes": ["Coordinates of k are in the reciprocal axes of the conventional cell."], "caution": "The crystal's structure or ground state is in some doubt; see the notes after the results.", "values": {"band_gap_eV": 3.31, "gap_type": "direct", "valence_top_at": "zone-boundary point k = (0.5, 0.5, 0)", "conduction_bottom_at": "zone-boundary point k = (0.5, 0.5, 0)", "least_direct_gap_eV": 3.31, "band_gap_with_spin_orbit_eV": 3.31}, "structure": {"cell": {"a": 6.486, "b": 7.034, "c": 13.416, "alpha": 82.06, "beta": 87.32, "gamma": 66}, "sites": [["C", "2i", 0.0469, 0.149, 0.0726], ["C", "2i", 0.2171, 0.532, 0.2503], ["C", "2i", 0.2212, 0.1879, 0.3384], ["C", "2i", 0.2174, 0.0561, 0.4252], ["C", "2i", 0.2402, 0.3767, 0.3436], ["C", "2i", 0.2356, 0.1096, 0.5192], ["C", "2i", 0.2374, 0.8063, 0.8137], ["C", "2i", 0.2645, 0.4287, 0.4372], ["C", "2i", 0.262, 0.2949, 0.5229], ["C", "2i", 0.2778, 0.0715, 0.0341], ["C", "2i", 0.3307, 0.6541, 0.9103], ["C", "2i", 0.3247, 0.1465, 0.9376], ["C", "2i", 0.4548, 0.9251, 0.0962], ["H", "2i", 0.0932, 0.9152, 0.1972], ["H", "2i", 0.1316, 0.6134, 0.0431], ["H", "2i", 0.2046, 0.1483, 0.265], ["H", "2i", 0.2003, 0.9112, 0.4188], ["H", "2i", 0.1905, 0.2594, 0.8879], ["H", "2i", 0.2338, 0.0098, 0.5879], ["H", "2i", 0.228, 0.7237, 0.7519], ["H", "2i", 0.2806, 0.5734, 0.4429], ["H", "2i", 0.3339, 0.8995, 0.7897], ["H", "2i", 0.4171, 0.4926, 0.895], ["H", "2i", 0.4467, 0.6937, 0.9509], ["H", "2i", 0.423, 0.8644, 0.1713], ["O", "2i", 0.1815, 0.4835, 0.168], ["O", "2i", 0.2306, 0.7004, 0.2643], ["O", "2i", 0.2839, 0.237, 0.6966], ["O", "2i", 0.2961, 0.5248, 0.6213], ["N", "2i", 0.0089, 0.9383, 0.8431], ["N", "2i", 0.1255, 0.6832, 0.9694], ["N", "2i", 0.2828, 0.3562, 0.6203]], "relaxed_in": "r²SCAN+rVV10", "starting_structure": "a measured one from the Crystallography Open Database"}, "ground_state": {"method": "r²SCAN+rVV10", "program": "dft", "energy_above_hull_meV_per_atom": 292, "band_gap_eV": 2.25, "magnetic_order": "none"}, "notes_on_the_results": {"notes": ["The valence bands are as high at the zone-boundary point k = (0, 0.5, 0), to within 0.01 eV.", "Spin–orbit coupling doesn't change the gap in r²SCAN on this structure, and so is taken not to change HSE06's.", "The remaining notes are on the crystal's structure and ground state.", "Its volume ends 8% smaller and its cell's a ends 7% shorter than in the measured structure from which it began. The calculation leaves out thermal and zero-point expansion."]}, "run_times": {"this_property": ["HSE06 single point with band energies (64 atoms, 18 k-points, bands at 6 k-points): 33 s on 32 vCPUs (AMD EPYC).", "r²SCAN single point, 2 runs (64 atoms): 5 s (18 k-points) and 20 s (80 k-points) on 16 vCPUs (AMD EPYC).", "r²SCAN single point with band energies, 3 runs (64 atoms, 18 k-points): from 8 s (bands at 15 k-points) to 20 s (bands at 86 k-points) on 16 vCPUs (AMD EPYC), summing to 45 s.", "r²SCAN+SOC single point with band energies (64 atoms, 18 k-points, with a search for the band edges over many further k-points): 26 s on 16 vCPUs (AMD EPYC).", "Together these used 43 vCPU-minutes.", "Of these, the runs added for a study of the band edges with spin–orbit coupling (methods run: r²SCAN, r²SCAN+SOC) used 26 vCPU-minutes.", "A calculation may also rest on runs that weren't added for it."]}}